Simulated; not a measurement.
{"guest": "C", "face": "Ru(0001)", "about": "C on the face and between the atoms under it. That bears on whether it gathers at the face of a growing film of Ru, or is buried in it. The face was cut from the crystal with a = 2.71, c = 4.28 Å.", "coverage": "1 C atom in the cell, or 1.7 on each nm²", "method": "Plane-wave PAW DFT in VASP 6.6.1, with its usual datasets at 450 eV. rev-vdW-DF2 made the structures, from the proposals of the learned potential PET-MAD. RPBE, BEEF-vdW and r²SCAN+rVV10 are single points on those, with all lengths scaled to each one's own lattice. The face is an ideal one, in a small cell with no other defect, and energies are electronic unless they say otherwise. The slab is Ru54, 10.6 Å thick with its lowest 18 atoms held, in a cell of 0.57 nm² by 24.2 Å. Its k-mesh is 3×3 for structures and 4×4 shifted for energies, which are extrapolated from a Gaussian smearing of 0.2 eV, and have a dipole correction. The slab's runs have no spin, and each state was tested for a magnet from one start in rev-vdW-DF2. Against rev-vdW-DF2's, lengths are +0.9% in RPBE, +0.8% in BEEF-vdW, -0.3% in r²SCAN+rVV10. A depth is measured from the surface that a ball of radius 4 Å traces as it rolls over the film's nuclei. An atom is on the face where that is negative, shallow down to 2.15 Å, and deep from there to 4.3 Å.", "search": "PET-MAD relaxed 61 starts of the atom, on the face and under it, and found 9 minima that leave the other atoms on their sites. DFT relaxed the lowest few of each zone. A zone's state is the lowest that ended there. Any structure in which whole planes of the film had slid was set aside, even if lower, since these values are for the unfaulted film. PET-MAD then tried 13 bands between near minima, and 48 pushes of the atom. A top is the highest saddle that DFT converged on the lowest route that was found between two states, and was followed down on both sides. A route may begin at any site on the face whose depth is less than −0.8 Å, since moves along the face are taken to be easier. A lower state or route may exist, and a hop this near the face needn't have the bulk's barrier.", "known_errors": ["Our check against measurements, mostly quoted ones, had only lone atoms in pure metals, with no halogen and only two on a lattice site. It added the interstitials' zero-point energies. For the deepest H's energy against the enthalpy of solution in the bulk, in 14 cases (H), rev-vdW-DF2 was off by a mean 0.11 eV (24% of their mean size), and by 21% in the changes between them, which met our mark. The first figure is 42% in RPBE, 52% in BEEF-vdW and 23% in r²SCAN+rVV10. For the face's state against the deepest, beside the enthalpy of segregation, in 15 cases (C, S, Si and H), rev-vdW-DF2 was off by a mean 0.29 eV (23% of their mean size), and by 56% in the changes between them, which missed our mark. The first figure is 25% in RPBE, 25% in BEEF-vdW and 30% in r²SCAN+rVV10. Those on a lattice site were off by 0.70 eV (50%) and 0.75 eV (79%), against measurements that we had marked beforehand as weak.", "For the barriers against measured ones, most of which are of diffusion in the bulk and were set beside the inner hop's, in 15 cases (C, H, N and O), rev-vdW-DF2 was off by a mean 0.24 eV (18% of their mean size), and by 34% in the changes between them, which missed our mark. The first figure is 17% in RPBE, 19% in BEEF-vdW and 19% in r²SCAN+rVV10.", "In random samples, the differences between a case's states and tops moved by a mean 0.01 eV (1% of their mean size) and at most 0.10 eV, in 174 cases, with two more k-points each way in rev-vdW-DF2. Lone atoms' formation energies then moved by a mean 0.01 eV (1% of their mean size) and at most 0.14 eV, in 171 cases. The Bader charges' grid wasn't tested.", "Our DFT code, a second code with its own datasets, differed on the energies between states and tops by a mean 0.02 eV (1% of their mean size) and at most 0.14 eV, in 122 cases, and in r²SCAN+rVV10 by a mean 0.02 eV (1% of their mean size) and at most 0.15 eV, in 122 cases. It didn't repeat the formation energies.", "On lattice sites, a larger slab moved those differences in rev-vdW-DF2 by a mean 0.11 eV (13% of their mean size) and at most 0.53 eV, in 18 cases, and the formation energies by a mean 0.09 eV (5% of their mean size) and at most 0.59 eV, in 20 cases.", "Between the atoms, a larger slab moved those differences in rev-vdW-DF2 by a mean 0.08 eV (4% of their mean size) and at most 0.37 eV, in 9 cases, and the formation energies by a mean 0.05 eV (4% of their mean size) and at most 0.20 eV, in 9 cases.", "With three times the starts, on the same potential, 1 of 119 states and 1 of 15 tops were new or over 0.05 eV lower."], "states": {"on the face": {"formation_energy_eV": {"from": "CH4 less 2 H2, in the gas", "rev-vdW-DF2": 1.13, "RPBE": 1.43, "BEEF-vdW": 1.25, "r²SCAN+rVV10": 1.23, "range": "0.30 eV, 24% of their mean size", "signs": "agree"}, "in_rev-vdW-DF2": {"depth_Å": -1.36, "height_over_the_clean_face's_outermost_atoms_Å": 1.06, "nearest_neighbours_Å": {"Ru": [1.93, 1.93, 1.93]}, "bader_charge_e": -0.58, "largest_move_of_a_film_atom_Å": 0.1, "strain_energy_of_the_film_without_its_guests_on_the_structures_mesh_eV": 0.23, "wavenumbers_cm-1": "498 511 584", "it_and_its_neighbours_Å": "C 0.00 0.00 1.06; Ru 0.00 1.64 0.06; Ru -1.42 -0.82 0.06; Ru 1.42 -0.82 0.06"}}, "shallow": {"formation_energy_eV": {"from": "CH4 less 2 H2, in the gas", "rev-vdW-DF2": 2.31, "RPBE": 2.64, "BEEF-vdW": 2.38, "r²SCAN+rVV10": 2.56, "range": "0.33 eV, 13% of their mean size", "signs": "agree"}, "energy_over_that_on_the_face_eV": {"rev-vdW-DF2": 1.18, "RPBE": 1.21, "BEEF-vdW": 1.13, "r²SCAN+rVV10": 1.33, "range": "0.20 eV, 16% of their mean size", "signs": "agree"}, "in_rev-vdW-DF2": {"depth_Å": 0.49, "height_over_the_clean_face's_outermost_atoms_Å": -0.7, "nearest_neighbours_Å": {"Ru": [1.96, 1.96, 1.96, 2.11, 2.11, 2.11]}, "bader_charge_e": -0.76, "largest_move_of_a_film_atom_Å": 0.26, "strain_energy_of_the_film_without_its_guests_on_the_structures_mesh_eV": 1.09, "wavenumbers_cm-1": "525 574 576", "it_and_its_neighbours_Å": "C 0.00 0.00 -0.70; Ru 0.00 -1.74 0.19; Ru -1.51 0.87 0.19; Ru 1.51 0.87 0.19; Ru 1.38 -0.80 -2.08; Ru -1.38 -0.80 -2.08; Ru 0.00 1.60 -2.08"}}, "deep": {"formation_energy_eV": {"from": "CH4 less 2 H2, in the gas", "rev-vdW-DF2": 2.84, "RPBE": 3.14, "BEEF-vdW": 2.88, "r²SCAN+rVV10": 3.13, "range": "0.30 eV, 10% of their mean size", "signs": "agree"}, "energy_over_that_on_the_face_eV": {"rev-vdW-DF2": 1.7, "RPBE": 1.71, "BEEF-vdW": 1.63, "r²SCAN+rVV10": 1.9, "range": "0.27 eV, 16% of their mean size", "signs": "agree"}, "in_rev-vdW-DF2": {"depth_Å": 2.84, "height_over_the_clean_face's_outermost_atoms_Å": -3.1, "nearest_neighbours_Å": {"Ru": [2.0, 2.0, 2.0, 2.01, 2.01, 2.01]}, "bader_charge_e": -0.78, "largest_move_of_a_film_atom_Å": 0.14, "strain_energy_of_the_film_without_its_guests_on_the_structures_mesh_eV": 0.81, "wavenumbers_cm-1": "540 637 642", "it_and_its_neighbours_Å": "C 0.00 0.00 -3.10; Ru 1.44 0.83 -4.21; Ru -1.44 0.83 -4.21; Ru 0.00 -1.66 -4.21; Ru -1.45 -0.84 -1.98; Ru 1.45 -0.84 -1.98; Ru 0.00 1.67 -1.98"}}}, "barriers": {"rates": "By transition-state theory for one atom, at kT/h over the highest in free energy of the top and the two states, with no tunnelling or count of equivalent paths. Only that atom vibrates, harmonically and as in rev-vdW-DF2, with modes under 50 cm⁻¹ raised to that. At a top it has the two modes across its own motion.", "°C": [200, 300, 400], "from the face to the shallow state": {"route": "PET-MAD's route has 1 saddle. DFT tried the tops of 2 routes.", "inward": {"barrier_eV": {"rev-vdW-DF2": 1.62, "RPBE": 1.55, "BEEF-vdW": 1.53, "r²SCAN+rVV10": 1.69, "range": "0.16 eV, 10% of their mean size"}, "rev-vdW-DF2_zero_point_change_to_the_top_eV": 0.0, "rev-vdW-DF2_prefactor_at_300_°C_per_s": "6.5e+12", "log10_rate_constant_per_s": {"rev-vdW-DF2": [-4.4, -1.4, 0.8], "RPBE": [-3.7, -0.8, 1.2], "BEEF-vdW": [-3.5, -0.6, 1.4], "r²SCAN+rVV10": [-5.1, -2.0, 0.2], "range": [1.6, 1.4, 1.2]}}, "outward": {"barrier_eV": {"rev-vdW-DF2": 0.44, "RPBE": 0.35, "BEEF-vdW": 0.4, "r²SCAN+rVV10": 0.36, "range": "0.09 eV, 23% of their mean size"}, "rev-vdW-DF2_zero_point_change_to_the_top_eV": -0.01, "rev-vdW-DF2_prefactor_at_300_°C_per_s": "7.1e+12", "log10_rate_constant_per_s": {"rev-vdW-DF2": [8.3, 9.1, 9.7], "RPBE": [9.2, 9.9, 10.4], "BEEF-vdW": [8.7, 9.4, 10.0], "r²SCAN+rVV10": [9.1, 9.8, 10.3], "range": [0.9, 0.8, 0.7]}}, "top_in_rev-vdW-DF2": {"depth_Å": -0.37, "height_over_the_clean_face's_outermost_atoms_Å": 0.06, "nearest_neighbours_Å": {"Ru": [1.85, 1.85, 1.85]}, "bader_charge_e": -0.62, "largest_move_of_a_film_atom_Å": 0.32, "strain_energy_of_the_film_without_its_guests_on_the_structures_mesh_eV": 1.34, "wavenumbers_cm-1": "756 759", "it_and_its_neighbours_Å": "C 0.00 0.00 0.06; Ru -1.60 0.93 0.14; Ru 0.00 -1.85 0.14; Ru 1.60 0.93 0.14"}, "minima_on_its_two_sides_in_rev-vdW-DF2": {"outer": {"is": "on the face", "depth_Å": -1.37, "eV_against_the_top_on_the_structures_mesh": -0.95}, "inner": {"is": "shallow", "depth_Å": 0.49, "eV_against_the_top_on_the_structures_mesh": -0.51}}}, "from the shallow state to the deep state": {"route": "PET-MAD's route has 1 saddle. DFT tried the tops of 2 routes.", "inward": {"barrier_eV": {"rev-vdW-DF2": 2.5, "RPBE": 2.37, "BEEF-vdW": 2.34, "r²SCAN+rVV10": 2.57, "range": "0.23 eV, 9% of their mean size"}, "rev-vdW-DF2_zero_point_change_to_the_top_eV": 0.01, "rev-vdW-DF2_prefactor_at_300_°C_per_s": "6.4e+12", "log10_rate_constant_per_s": {"rev-vdW-DF2": [-14.0, -9.3, -6.0], "RPBE": [-12.5, -8.1, -5.0], "BEEF-vdW": [-12.2, -7.8, -4.8], "r²SCAN+rVV10": [-14.7, -9.9, -6.5], "range": [2.5, 2.1, 1.7]}}, "outward": {"barrier_eV": {"rev-vdW-DF2": 1.98, "RPBE": 1.87, "BEEF-vdW": 1.85, "r²SCAN+rVV10": 2.01, "range": "0.16 eV, 8% of their mean size"}, "rev-vdW-DF2_zero_point_change_to_the_top_eV": 0.0, "rev-vdW-DF2_prefactor_at_300_°C_per_s": "7.1e+12", "log10_rate_constant_per_s": {"rev-vdW-DF2": [-8.2, -4.5, -1.9], "RPBE": [-7.0, -3.5, -1.1], "BEEF-vdW": [-6.8, -3.4, -0.9], "r²SCAN+rVV10": [-8.5, -4.8, -2.1], "range": [1.7, 1.4, 1.2]}}, "top_in_rev-vdW-DF2": {"depth_Å": 1.69, "height_over_the_clean_face's_outermost_atoms_Å": -2.02, "nearest_neighbours_Å": {"Ru": [1.82, 1.82, 1.82]}, "bader_charge_e": -0.54, "largest_move_of_a_film_atom_Å": 0.26, "strain_energy_of_the_film_without_its_guests_on_the_structures_mesh_eV": 1.78, "wavenumbers_cm-1": "886 887", "it_and_its_neighbours_Å": "C 0.00 0.00 -2.02; Ru -1.58 -0.91 -2.06; Ru 1.58 -0.91 -2.06; Ru 0.00 1.82 -2.06"}, "minima_on_its_two_sides_in_rev-vdW-DF2": {"outer": {"is": "shallow", "depth_Å": 0.49, "eV_against_the_top_on_the_structures_mesh": -2.44}, "inner": {"is": "deep", "depth_Å": 2.84, "eV_against_the_top_on_the_structures_mesh": -1.91}}}}, "run_times": ["rev-vdW-DF2 single points on a crystal at several volumes in VASP (2 atoms): 370 s on 16 vCPUs (AMD EPYC).", "RPBE single points on a crystal at several volumes in VASP (2 atoms): 45 s on 16 vCPUs (AMD EPYC).", "BEEF-vdW single points on a crystal at several volumes in VASP (2 atoms): 384 s on 16 vCPUs (AMD EPYC).", "r²SCAN+rVV10 single points on a crystal at several volumes in VASP (2 atoms): 132 s on 16 vCPUs (AMD EPYC).", "a search with the learned potential PET-MAD, 6 runs (54 to 55 atoms): 3 to 414 s each on 16 vCPUs (AMD EPYC, Intel Xeon).", "rev-vdW-DF2 relaxation of a slab in VASP, with the learned potential PET-MAD choosing the steps, 7 runs (54 to 55 atoms): 1,030 to 1,321 s each on 16 vCPUs (AMD EPYC, Intel Xeon).", "rev-vdW-DF2 single point on a slab in VASP, with Bader's charges by critic2, 6 runs (54 to 55 atoms): 633 to 1,054 s each on 16 vCPUs (AMD EPYC).", "RPBE, BEEF-vdW and r²SCAN+rVV10 single points on a slab in VASP, 6 runs (54 to 55 atoms): 3,009 to 5,871 s each on 16 vCPUs (AMD EPYC, Intel Xeon).", "rev-vdW-DF2 test for spin in VASP (54 atoms): 2,623 s on 16 vCPUs (AMD EPYC).", "rev-vdW-DF2 test for spin, force constants of a guest, and single point without it in VASP, 5 runs (55 atoms): 3,578 to 4,613 s each on 16 vCPUs (AMD EPYC).", "rev-vdW-DF2 search for a saddle in VASP, with the learned potential PET-MAD choosing the steps, 5 runs (55 atoms): 1,676 to 2,937 s each on 16 vCPUs (AMD EPYC).", "rev-vdW-DF2 relaxations from a saddle's two sides in VASP, with the learned potential PET-MAD choosing the steps, 3 runs (55 atoms): 2,363 to 3,708 s each on 16 vCPUs (AMD EPYC, Intel Xeon).", "rev-vdW-DF2 relaxation of a molecule, and its single points in four functionals, in VASP, 2 runs (2 to 5 atoms): 132 to 153 s each on 16 vCPUs (AMD EPYC)."]}